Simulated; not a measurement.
{"formula": "SrCa", "space_group": "P4/mmm", "property": "optical response and colour of a metal", "method": {"name": "r²SCAN", "program": "dft", "known_error": "In our tests on 21 metals, its reflectance near 633 nm missed the measured one by 4 percentage points in the median, but by 19 to 28 in copper, TiN and AuAl₂, and in an earlier test by 38 in VN."}, "notes": ["The spectrum is that of independent particles, without local fields or spin–orbit coupling. The free electrons' damping isn't calculated, but taken as 0.1 eV. The transitions between bands are smeared by 0.1 eV, and their lifetimes, which would smooth peaks and dips, are left out.", "A reflectance is a flat surface's at normal incidence, and the colour is that of its mirror reflection in daylight. They and ε are means over polarisations. The film is free-standing and has that mean ε, and the sunlight is AM1.5G. The sphere is far smaller than the wavelength, and a value for a range is a mean over photon energy.", "The lowest plasmon is taken as the first energy at which ε₁ rises through zero with an ε₂ under 2, or under 5 if that zero is sharp. The strongest peak of energy loss can lie far higher."], "structure": {"cell": {"a": 4.13, "c": 5.817}, "sites": [["Sr", "1a", 0, 0, 0], ["Ca", "1d", 0.5, 0.5, 0.5]], "relaxed_in": "r²SCAN", "starting_structure": "a calculated one from the Alexandria database"}, "values": {"unscreened_plasma_energy_of_free_electrons_eV": 3.73, "least_unscreened_plasma_energy_over_polarisations_eV": 3.65, "polarisation_of_plasmon_and_onset": "none, as they are those of the mean ε", "lowest_plasmon_eV": 4.1, "interband_onset_eV": null, "width_of_clear_window_above_plasmon_eV": 0.0, "reflectance_percent": {"450 nm": 64, "550 nm": 76, "633 nm": 78, "650 nm": 78}, "permittivity_at_633_nm": {"ε1": -8.9, "ε2": 4.2}, "interband_ε2": {"0.5 eV": 38, "0.75 eV": 21, "1 eV": 19, "1.25 eV": 18, "1.5 eV": 9.8, "2 eV": 3.7, "3 eV": 1.8, "5 eV": 2.1}, "plasmonic_quality_−ε1/ε2_at_633_nm": 2.1, "colour_CIELAB": {"L*": 90, "a*": -2, "b*": 9, "C*": 10}, "sunlight_absorbed_by_an_opaque_piece_percent": 27, "daylight_through_a_10_nm_film_percent": 66, "width_of_hyperbolic_range_eV": 0.0, "absorption_of_a_small_sphere_in_water_um2_per_um3": {"400 to 700 nm": 84, "700 to 1350 nm": 6.4}, "mean_interband_ε2_from_800_to_2500_nm": 19}, "ground_state": {"method": "r²SCAN", "program": "dft", "energy_above_hull_meV_per_atom": 29, "magnetic_order": "none"}, "notes_on_the_results": {"notes": ["The free electrons' plasma energy is 3.73 eV (3.8 across c and 3.7 along c). With the transitions between bands, the lowest plasmon lies at 4.10 eV, where the mean ε₁ rises through zero and ε₂, with the free electrons' part, is 1.2. By axis, the lowest plasmons are: 4.03 eV across c and 4.22 eV along c.", "Up to 8 eV, the mean ε₂ of the transitions between bands has a local peak of 2.7 at 5.7 eV. It is already over 1 at 0.3 eV, the lowest energy that is looked at, so no onset is given. It is over 1 at the plasmon, so no clear window, in which it would stay under 1, opens there.", "Between 0.5 and 5 eV, a small sphere of it in water absorbs with its most prominent peak at 2.69 eV, where its cross-section for each volume is 154 μm² per μm³ and ε is −3.3 + 1.6i. The sphere's plasmon needs ε₁ near −3.5 and a small ε₂.", "From 5.24 eV to 5.46 eV, ε₁ is negative for one polarisation and positive for another, and that is the widest of several such stretches. But to count as hyperbolic it has to be larger in size than ε₂ in both, and no such range is 0.05 eV wide. Within that stretch it comes nearest at 5.36 eV, where ε is −0.11 + 2.1i across c and 0.34 + 2.1i along c."]}, "run_times": {"this_property": ["r²SCAN single point with independent-particle optics (2 atoms, 576 k-points, 49 bands, k·p interpolation between the k-points): 26 s on 4 vCPUs (AMD EPYC)."]}}